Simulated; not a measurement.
{"formula": "Mo3Te2S4", "space_group": "P3m1", "property": "phonon spectrum", "method": {"name": "harmonic phonons by finite displacements in r²SCAN+rVV10", "program": "Our DFT code for the forces and phonopy 4.13 for the interpolation, with our own scripts for the force constants and sums", "known_error": "In our tests of r²SCAN, 11 of 136 crystals with a measured structure had an imaginary mode, and in 7 crystals whose lowest mode was at 20i to 73i cm⁻¹, VASP's lay within 9 cm⁻¹ of it."}, "notes": ["The force constants are from frozen waves at 4 distinct wavevectors, on a superlattice that is at least 6 Å across. The softest waves were calculated again with more k-points.", "The electrons are smeared by 0.15 eV, which weakens any anomaly that comes from the Fermi surface.", "The zone's boundary is listed only where a wave doubles the cell.", "In a metal an imaginary mode can depend on the functional: in our test on a compound without moments, one of about 70i cm⁻¹ in r²SCAN was a real 75 in PBEsol.", "The k-points can move a metal's low modes far: in our tests a denser mesh raised one by half in one metal, and made a large imaginary one real in another.", "The dispersion's lines are in the reciprocal axes of the conventional cell, and run from Γ up to the wave that doubles the primitive cell. A point with * is interpolated, which is least sure for the lowest branches, and can make a real mode imaginary. On a superlattice under 10 Å across, a low mode with * can be off by half or more, as one was in our test of HfVGe.", "A negative frequency is an imaginary one.", "The values leave out spin–orbit coupling."], "caution": "Some of these results are doubtful; see the notes after them.", "structure": {"cell": {"a": 3.283, "c": 20.191}, "sites": [["Mo", "1a", 0, 0, 0], ["Mo", "1a", 0, 0, 0.3635], ["Mo", "1b", "1/3", "2/3", 0.667], ["Te", "1b", "1/3", "2/3", 0.0941], ["Te", "1b", "1/3", "2/3", 0.9058], ["S", "1a", 0, 0, 0.5917], ["S", "1a", 0, 0, 0.7424], ["S", "1b", "1/3", "2/3", 0.2881], ["S", "1b", "1/3", "2/3", 0.4388]], "relaxed_in": "r²SCAN+rVV10", "starting_structure": "a calculated one from the Alexandria database"}, "values": {"has_imaginary_modes": true, "most_imaginary_frequency_cm-1": -11, "most_imaginary_at": "A", "highest_frequency_cm-1": 453, "optical_frequencies_at_gamma_cm-1": [4, 4, 26, 26, 34, 46, 118, 118, 175, 237, 237, 272, 272, 273, 273, 294, 363, 363, 364, 364, 398, 405, 450, 453], "frequencies_at_zone_boundary_cm-1": {"A": [-11, -11, 13, 13, 19, 25, 25, 25, 49, 118, 118, 175, 237, 237, 272, 272, 273, 273, 294, 363, 363, 364, 364, 398, 404, 450, 453], "M": [92, 92, 131, 141, 147, 149, 160, 165, 169, 190, 218, 220, 244, 255, 274, 287, 289, 310, 314, 336, 338, 338, 338, 361, 361, 391, 391], "L": [92, 92, 131, 141, 147, 149, 160, 165, 169, 190, 218, 220, 244, 255, 274, 287, 289, 310, 314, 336, 338, 338, 338, 361, 361, 391, 391]}, "dispersion_cm-1": {"(ζ, 0, 0)": {"ζ = 0": [0, 0, 0, 4, 4, 26, 26, 34, 47, 118, 118, 175, 237, 237, 272, 272, 273, 273, 294, 363, 363, 364, 364, 398, 405, 450, 453], "ζ = 1/4*": [65, 82, 92, 97, 99, 100, 102, 130, 152, 153, 155, 164, 241, 251, 280, 281, 283, 298, 300, 348, 349, 352, 353, 397, 401, 409, 411], "ζ = 1/2": [92, 92, 131, 141, 147, 149, 160, 165, 169, 190, 218, 220, 244, 255, 274, 287, 289, 310, 314, 336, 338, 338, 338, 361, 361, 391, 391]}, "(ζ, ζ, 0)": {"ζ = 0": [0, 0, 0, 4, 4, 26, 26, 34, 47, 118, 118, 175, 237, 237, 272, 272, 273, 273, 294, 363, 363, 364, 364, 398, 405, 450, 453], "ζ = 1/3*": [83, 136, 137, 153, 169, 170, 173, 173, 212, 213, 213, 214, 246, 257, 271, 301, 302, 303, 305, 310, 311, 340, 341, 350, 350, 388, 388], "ζ = 1/2": [92, 92, 131, 141, 147, 149, 160, 165, 169, 190, 218, 220, 244, 255, 274, 287, 289, 310, 314, 336, 338, 338, 338, 361, 361, 391, 391]}, "(0, 0, ζ)": {"ζ = 0": [0, 0, 0, 4, 4, 26, 26, 34, 47, 118, 118, 175, 237, 237, 272, 272, 273, 273, 294, 363, 363, 364, 364, 398, 405, 450, 453], "ζ = 1/4*": [-9, -9, 11, 11, 11, 26, 26, 31, 48, 118, 118, 175, 237, 237, 272, 272, 273, 273, 294, 363, 363, 364, 364, 398, 405, 450, 453], "ζ = 1/2": [-11, -11, 13, 13, 19, 25, 25, 25, 49, 118, 118, 175, 237, 237, 272, 272, 273, 273, 294, 363, 363, 364, 364, 398, 404, 450, 453]}}, "density_of_states": {"bin_width_cm-1": 25, "percent_of_modes": [0, 1, 3, 7, 5, 9, 11, 4, 4, 4, 5, 10, 7, 10, 7, 8, 2, 1, 0], "percent_imaginary": "<0.1"}, "mean_frequency_cm-1": null, "zero_point_energy_meV_per_atom": null, "vibrational_entropy_J_per_K_mol_atoms": null, "isochoric_heat_capacity_J_per_K_mol_atoms": null}, "ground_state": {"method": "r²SCAN+rVV10", "program": "our DFT code", "energy_above_hull_meV_per_atom": 84, "magnetic_order": "none"}, "notes_on_the_results": {"notes": ["There are imaginary modes at 1 of the 4 wavevectors that were calculated. The lowest calculated mode is 11i cm⁻¹ at A. It has 46% of its kinetic energy on Mo, 31% on Te and 23% on S, and moves the atoms mostly perpendicular to c. So the crystal, as calculated, would probably distort at 0 K, unless zero-point motion prevents it. Heat can make such a structure stable, which harmonic phonons can't show.", "The sums over the modes don't count as values, since they need every mode to be real. With every imaginary mode taken as a real one of the same size, the sums over the zone give a mean frequency of 241 cm⁻¹, a zero-point energy of 44.9 meV per atom, and at 298 K an entropy of 25.9 and a heat capacity of 22.0 J/(K·mol of atoms). The lowest gap in the spectrum runs from 220 to 237 cm⁻¹.", "It's calculated as a metal, without LO–TO splitting, so if the real crystal has a gap, the top of each band of modes may be too low.", "The remaining notes are on the crystal's structure and ground state.", "The ground state's bands, in r²SCAN+rVV10, touch or overlap only slightly, and that functional can close a real gap."]}, "run_times": {"this_property": ["Our DFT code, r²SCAN+rVV10 single point, 74 runs: from 24 s (9 atoms, 648 k-points) to 7.3 min (18 atoms, 900 k-points) on 16 vCPUs, summing to 2.2 h.", "phonopy, phonon spectrum and thermal properties from given force constants (9 atoms): 2 s on 4 vCPUs (AMD EPYC).", "phonopy, phonon density of states from given force constants (9 atoms): 1 s on 4 vCPUs (AMD EPYC).", "phonopy, phonon dispersion from given force constants (9 atoms): 1 s on 4 vCPUs (AMD EPYC).", "Together these used 35 vCPU-hours."]}}